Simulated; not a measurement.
{"material": "amorphous Si₅₂Al₃₆B₁₂ oxide", "family": "silicate glasses and oxynitrides", "design": {"base": "Si", "second": "B", "second_percent": 12, "third": "Al", "third_percent": 36, "fourth": null, "fourth_percent": 0, "nitrogen": 0}, "nominal_atomic_percent": {"Al": 13.04, "B": 4.35, "O": 63.77, "Si": 18.84}, "method": "One cell of this glass, which learned potentials quenched from the melt and DFT then relaxed. One cell's values scatter about the glass's. Springs kept the hot anions from pairing. So fast a quench leaves more disorder than a real glass has, and the composition may really crystallise or unmix. VASP then calculated the cells in r²SCAN+rVV10 at one k-point, without spin. A learned potential proposes how the ions follow a strain or a field, and directions in which it slides are pinned. That can leave one cell's modulus a fifth too high. The moduli are Voigt's averages, an upper bound. Neighbours are counted within 1.32 times the cation's usual distance to its three nearest anions, and their means are over the cations. The mean bond length averages each kind of bond's median. The formation energy is from the elements' crystals and molecules, with no correction. The electrons' responses are plain r²SCAN's. The spectrum is of independent electrons on a finer mesh, with the empty bands raised by HSE06's shift. Tauc's line is fitted where α is 30,000 to 200,000 per cm, and no gap is given where it ends well below the cells' lowest transitions. The index is at 633 nm, from ε∞ in a finite field, with that spectrum's dispersion.", "check_against_measurements": {"summary": "Against measurements on dense films and bulk glasses of oxides and oxynitrides, this method's mean error, and its root-mean-square error in a change, were: density 1% low and 5% (45 cases); Young's modulus 18% low and 21% (29 cases); index 1% high and 3% (34 cases); dielectric constant κ 3% low and 37% (76 cases); Tauc gap 13% low and 23% (31 cases, and 1 with no value). Over amorphous materials of all sorts, they were 1% high and 2% for 50 bond lengths, and 1% high and 13% for 53 coordination numbers. No formation energy or thermal conductivity was compared.", "properties": {"density": {"bar": "met", "least_change_taken_as_resolved": "12%"}, "Young's modulus": {"bar": "missed, with an error in a change of 21% (23% among films), against a bar of 11% and 64% for predicting no change", "least_change_taken_as_resolved": "26%"}, "refractive index": {"bar": "missed, with an error in a change of 4.1% among films, against a bar of 3.5% and 19% for predicting no change", "least_change_taken_as_resolved": "7%"}, "dielectric constant κ": {"bar": "missed, with an error in a change of 37% (45% among films), against a bar of 15% and 90% for predicting no change", "least_change_taken_as_resolved": "57%"}, "Tauc gap": {"bar": "missed, with an error in a change of 23%, against a bar of 9% and 39% for predicting no change", "least_change_taken_as_resolved": "26%"}, "mean bond length": {"bar": "missed, with an error in a change of 2.7% among films, against a bar of 2% and 22% for predicting no change", "least_change_taken_as_resolved": "4%"}, "mean coordination number": {"bar": "missed, with an error in a change of 13% (15% among films), against a bar of 10% and 69% for predicting no change", "least_change_taken_as_resolved": "17%"}}}, "atoms_in_the_cell": {"Al": 13, "B": 5, "O": 65, "Si": 19}, "density_g_per_cm3": 2.323, "youngs_modulus_gpa": 71.781, "mean_coordination": 4.0, "mean_bond_length_angstrom": 1.662, "formation_energy_ev_per_atom": -2.938, "static_dielectric_constant": 4.646, "refractive_index": 1.501, "tauc_gap_ev": 6.68, "bulk_modulus_gpa": 42.993, "shear_modulus_gpa": 29.377, "electronic_dielectric_constant": 2.226, "hse06_gap_between_levels_at_gamma_ev": 5.824, "failures": [], "structure_from_the_learned_potential": {"cubic_cell_side_angstrom": 11.234, "positions_angstrom": {"Al": [[4.16, 3.529, 2.0], [4.214, 1.087, 8.957], [3.81, 7.943, 5.278], [7.211, 8.565, 9.447], [1.791, 8.375, 6.916], [1.458, 3.279, 2.503], [9.686, 4.827, 8.885], [7.433, 2.978, 8.034], [3.418, 8.432, 9.706], [7.674, 3.847, 5.539], [8.267, 6.833, 6.77], [3.061, 5.724, 0.008], [10.081, 10.001, 10.474]], "B": [[6.318, 10.784, 7.799], [2.216, 3.196, 11.17], [3.014, 8.373, 1.265], [7.359, 5.157, 10.133], [9.674, 9.038, 2.013]], "O": [[0.386, 10.266, 9.723], [7.27, 1.658, 9.036], [3.099, 6.974, 6.798], [8.336, 9.032, 2.301], [2.632, 4.675, 2.67], [9.958, 5.861, 3.648], [10.564, 4.171, 5.581], [5.327, 4.82, 2.23], [5.281, 2.233, 1.719], [11.135, 3.507, 3.143], [7.659, 5.332, 6.32], [1.159, 6.704, 3.441], [6.741, 6.997, 1.696], [1.93, 0.884, 4.983], [9.118, 0.168, 10.225], [4.292, 1.984, 5.295], [7.171, 4.756, 0.172], [6.251, 3.104, 6.625], [4.963, 5.587, 8.263], [6.818, 0.581, 0.206], [5.192, 8.203, 9.43], [3.238, 9.122, 2.369], [8.126, 8.087, 5.537], [2.922, 6.949, 1.466], [2.944, 8.876, 0.045], [5.183, 0.231, 7.825], [1.084, 10.955, 7.23], [2.028, 2.898, 9.831], [10.581, 3.578, 8.116], [6.944, 10.397, 9.046], [3.334, 6.67, 9.721], [2.442, 9.149, 8.448], [10.79, 1.567, 6.122], [4.958, 5.993, 11.198], [10.482, 8.466, 2.997], [10.036, 5.128, 10.512], [6.896, 10.35, 6.646], [3.746, 6.746, 4.03], [9.289, 8.73, 9.318], [2.357, 4.768, 8.02], [7.934, 4.334, 9.115], [9.564, 6.442, 8.033], [7.181, 8.858, 11.167], [8.524, 3.677, 4.054], [1.411, 2.706, 0.872], [0.116, 7.263, 9.92], [10.813, 6.603, 1.278], [4.127, 11.192, 3.636], [4.386, 11.135, 0.998], [2.935, 2.334, 3.065], [3.962, 2.645, 7.946], [4.061, 4.512, 6.122], [8.614, 2.812, 6.714], [2.696, 0.358, 9.208], [1.381, 5.346, 11.125], [5.416, 8.402, 5.671], [2.465, 8.996, 5.487], [4.777, 1.743, 10.401], [1.637, 2.337, 7.184], [7.164, 7.97, 7.725], [6.871, 6.387, 9.708], [3.392, 3.921, 0.317], [5.812, 9.41, 2.302], [10.198, 9.493, 0.871], [0.145, 8.166, 7.434]], "Si": [[3.614, 5.544, 7.33], [6.126, 5.635, 1.138], [10.448, 7.747, 8.666], [2.35, 3.196, 8.318], [4.43, 10.248, 2.335], [1.575, 10.577, 8.75], [3.324, 1.23, 4.213], [2.642, 6.271, 3.022], [1.077, 1.057, 6.343], [7.587, 0.441, 10.032], [10.035, 4.283, 4.018], [5.138, 6.549, 9.595], [10.892, 6.928, 2.86], [4.633, 3.036, 6.437], [5.327, 1.163, 0.548], [11.207, 6.073, 11.054], [6.851, 8.768, 6.245], [7.011, 8.615, 1.507], [10.256, 3.007, 6.651]]}}, "structure_relaxed_by_dft": {"cubic_cell_side_angstrom": 11.225, "positions_angstrom": {"Al": [[4.149, 3.531, 2.003], [4.215, 1.086, 8.95], [3.821, 7.947, 5.274], [7.204, 8.556, 9.437], [1.798, 8.366, 6.903], [1.455, 3.265, 2.509], [9.678, 4.82, 8.879], [7.417, 2.978, 8.034], [3.424, 8.421, 9.683], [7.658, 3.843, 5.536], [8.263, 6.824, 6.761], [3.062, 5.719, 0.012], [10.073, 9.984, 10.465]], "B": [[6.316, 10.78, 7.787], [2.222, 3.187, 11.161], [3.003, 8.363, 1.257], [7.361, 5.156, 10.133], [9.667, 9.038, 2.016]], "O": [[0.388, 10.24, 9.723], [7.26, 1.655, 9.032], [3.115, 6.975, 6.792], [8.324, 9.056, 2.304], [2.628, 4.667, 2.668], [9.935, 5.863, 3.643], [10.554, 4.183, 5.578], [5.314, 4.824, 2.24], [5.273, 2.238, 1.727], [11.129, 3.515, 3.145], [7.645, 5.328, 6.318], [1.155, 6.699, 3.447], [6.753, 6.994, 1.706], [1.922, 0.876, 4.978], [9.104, 0.15, 10.217], [4.286, 1.976, 5.295], [7.168, 4.758, 0.183], [6.244, 3.097, 6.623], [4.967, 5.569, 8.261], [6.804, 0.577, 0.211], [5.194, 8.199, 9.41], [3.216, 9.124, 2.358], [8.145, 8.08, 5.527], [2.914, 6.938, 1.468], [2.942, 8.853, 0.028], [5.175, 0.235, 7.809], [1.067, 10.953, 7.24], [2.03, 2.901, 9.818], [10.593, 3.582, 8.112], [6.927, 10.387, 9.042], [3.34, 6.657, 9.712], [2.431, 9.134, 8.437], [10.773, 1.572, 6.113], [4.96, 5.998, 11.2], [10.467, 8.461, 3.007], [10.01, 5.137, 10.507], [6.915, 10.348, 6.642], [3.743, 6.747, 4.029], [9.283, 8.716, 9.311], [2.35, 4.767, 7.998], [7.925, 4.331, 9.113], [9.55, 6.431, 8.026], [7.178, 8.845, 11.157], [8.507, 3.673, 4.052], [1.426, 2.693, 0.877], [0.118, 7.255, 9.912], [10.812, 6.602, 1.282], [4.128, 11.181, 3.635], [4.367, 11.138, 0.993], [2.933, 2.334, 3.071], [3.962, 2.649, 7.944], [4.057, 4.507, 6.109], [8.606, 2.827, 6.724], [2.703, 0.348, 9.205], [1.382, 5.338, 11.113], [5.426, 8.408, 5.66], [2.485, 9.009, 5.49], [4.769, 1.756, 10.392], [1.644, 2.331, 7.167], [7.168, 7.966, 7.712], [6.878, 6.392, 9.707], [3.398, 3.925, 0.315], [5.791, 9.399, 2.282], [10.196, 9.469, 0.866], [0.153, 8.139, 7.419]], "Si": [[3.618, 5.538, 7.321], [6.125, 5.634, 1.153], [10.443, 7.733, 8.653], [2.344, 3.194, 8.306], [4.413, 10.244, 2.327], [1.574, 10.564, 8.75], [3.317, 1.222, 4.214], [2.638, 6.264, 3.024], [1.065, 1.052, 6.333], [7.574, 0.434, 10.026], [10.017, 4.283, 4.013], [5.143, 6.541, 9.59], [10.879, 6.924, 2.865], [4.627, 3.03, 6.433], [5.319, 1.171, 0.55], [11.198, 6.068, 11.049], [6.867, 8.769, 6.23], [7.006, 8.613, 1.509], [10.248, 3.014, 6.646]]}}, "run_times": ["melt and quench on the learned potential PET-MAD-S 1.6, 6 runs (97 to 102 atoms): 4,353 to 8,092 s each on 4 vCPUs (AMD EPYC, Intel Xeon).", "r²SCAN+rVV10 relaxation in VASP, 6 runs (97 to 102 atoms): 160 to 468 s each on 16 vCPUs (AMD EPYC, Intel Xeon).", "r²SCAN response to a field in VASP, 4 runs (97 to 102 atoms): 732 to 1,734 s each on 16 vCPUs (AMD EPYC, Intel Xeon).", "r²SCAN response to a field in VASP (again, by damped steps, as the Born charges had missed their sum rule), 2 runs (102 atoms): 1,702 to 2,540 s each on 16 vCPUs (AMD EPYC).", "r²SCAN+rVV10 force constants in VASP, 4 runs (97 to 102 atoms): 414 to 715 s each on 16 vCPUs (AMD EPYC, Intel Xeon).", "r²SCAN+rVV10 elastic constants in VASP, 6 runs (97 to 102 atoms): 672 to 2,057 s each on 16 vCPUs (AMD EPYC, Intel Xeon).", "HSE06 levels in VASP, 4 runs (97 to 102 atoms): 112 to 189 s each on 16 vCPUs (AMD EPYC, Intel Xeon).", "r²SCAN optical spectrum in VASP, 4 runs (97 to 102 atoms): 396 to 409 s each on 16 vCPUs (AMD EPYC, Intel Xeon)."]}